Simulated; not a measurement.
{"formula": "Co3Pt", "space_group": "P6_3/mmc", "property": "dilute substitutional solute", "of": {"solute": "Sn"}, "method": {"name": "r²SCAN supercell, relaxed in a fixed cell and corrected for its strain", "program": "dft", "known_error": "In pure non-magnetic metals, plain r²SCAN missed 22 measured heats of solution by 0.13 eV on average and up to 0.5, 32 changes of volume by 0.6 Å³ and up to 3.8, with transition metals' the worst, and 18 bindings with a vacancy by 0.07 eV and up to 0.2, and all three heats at saturation were 0.3 to 0.7 eV too high; no compound was checked; no magnet was checked in this functional."}, "notes": ["One atom of Sn took the place of one of Pt or Co in a ferromagnetic supercell of 64 atoms that repeats every 9.7 Å, and the atoms were relaxed in the fixed cell. Each of two unlike sites was calculated.", "The values leave out spin–orbit coupling.", "The remaining notes are on the crystal's structure and ground state.", "r²SCAN can give a metal moments that are too large, or that the real one lacks, and can choose the wrong order."], "values": {"replaces": "Pt", "heat_of_solution_from_its_element_eV": 0.71, "chemical_potential_of_the_replaced_atom_for_that_heat_from_its_element_eV": -0.47, "heat_of_solution_at_saturation_eV": 1.46, "change_of_volume_Å3_per_solute_atom": 4.6}, "structure": {"cell": {"a": 5.194, "c": 4.108}, "sites": [["Co", "6h", 0.8433, 0.6866, 0.25], ["Pt", "2c", "1/3", "2/3", 0.25]], "relaxed_in": "r²SCAN", "starting_structure": "a calculated one from the Materials Project"}, "ground_state": {"method": "r²SCAN", "program": "dft", "energy_above_hull_meV_per_atom": 0, "magnetic_order": "ferromagnetic"}, "notes_on_the_results": {"notes": ["Its heat of solution on Pt is 0.71 eV, counted from grey Sn (space group Fd-3m). That is for the growth of the host that favours the solute most, with a chemical potential, counted from the element at 0 K, of −0.47 eV for Pt, in equilibrium with elemental Co. The heat would be 0.72 eV on Co, in the growth that favours each. So those differences needn't be site preferences. The Sn prefers the site of Pt to that of Co by 0.11 eV where the host is grown poorest in Pt, and the site of Co to that of Pt by 0.29 eV where it is poorest in Co. At saturation the heat on Pt is 1.46 eV, with chemical potentials, counted from the elements at 0 K, of −0.75 eV for Sn and −0.47 eV for Pt, in equilibrium with elemental Co and solid PtSn from the Materials Project. The higher the heat at saturation, the less dissolves. r²SCAN puts grey tin about 0.1 eV too low beside the metal, which raises a heat that is counted from it.", "With the Sn on Pt, relaxing moves the nearest atoms: 12 Co by 0.04 Å outwards. The Sn stays on the site, and as nearest neighbours has 12 Co at 2.64 Å. By the cell's stress and the host's bulk modulus, each atom of Sn would swell the crystal by 4.6 Å³, or 38% of a mean atom's volume. For the fixed cell's strain, 0.01 eV has been taken off its energy there. The Sn has next to no moment. It changes the crystal's net moment by −0.67 μB.", "On Co the Sn would change the volume by +9.7 Å³, and has 8 Co at 2.62 to 2.76 Å and 4 Pt at 2.62 to 2.65 Å.", "No site between the atoms was calculated. Each cell was relaxed again after the Sn had been pushed 0.3 Å off its place, so that no symmetry could hold it. That gained no more than 0.02 eV. A lower form may still have been missed. Zero-point motion and the entropy of vibrations are left out."]}, "run_times": {"this_property": ["Choice of a supercell: 2 s on 16 vCPUs (AMD EPYC).", "r²SCAN single point (8 atoms, 1,728 k-points, spin-polarised): 2.2 min on 4 vCPUs (Intel Xeon Platinum 8259CL).", "r²SCAN single point (8 atoms, 1,728 k-points, spin-polarised): 62 s on 4 vCPUs (Intel Xeon).", "r²SCAN single point, 3 runs (spin-polarised): from 27 s (8 atoms, 1,728 k-points) to 17 min (64 atoms, 6×6×6 k-mesh) on 16 vCPUs (Intel Xeon), summing to 26 min.", "r²SCAN relaxation in a fixed cell, 6 runs (64 atoms, 3×3×3 k-mesh, spin-polarised): from 1.9 min (4 steps) to 7.5 min (5 steps) on 16 vCPUs (Intel Xeon), summing to 29 min.", "Together these used 15 vCPU-hours.", "Its runs, timed or not, include those on the perfect crystal, but not any shared ones behind its elements' energies and its competing phases."]}}